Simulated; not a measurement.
{"formula": "CuCdSnO4", "space_group": "Imma", "property": "magnetic ground state among collinear orders", "method": {"name": "r²SCAN+U (U = 3 eV on Cu)", "program": "dft", "known_error": "It can choose the wrong order, or give one to a crystal that really has none, and on three antiferromagnets of divalent Cu in our tests, r²SCAN with a U made the strongest coupling 1.3 to 1.9 times the measured one. Its competing phases and elements may have used any of our builds. Put on one zero, their energies agreed within 0.13 meV per atom in nine of ten, but about one magnetic run in fifty ended in another state."}, "notes": ["The moments are spins alone, and a site's is that within a sphere whose radius is about 0.4 of its atom's shortest bond.", "A label such as O1 counts that element's sites, in the structure's order.", "The values with spin–orbit coupling rest on a further run, with no atom moved and the spins started along c. All the others leave it out.", "In our tests on ten oxides and oxychlorides of divalent Cu, the gap in r²SCAN with a U missed measured ones by 0.4 eV on average, and was from 1.0 too narrow to 0.4 too wide."], "caution": "Some of these results are doubtful; see the notes after them.", "structure": {"cell": {"a": 5.939, "b": 6.261, "c": 9.612}, "sites": [["Cu", "4c", 0.25, 0.25, 0.25], ["Cd", "4e", 0, 0.25, 0.6576], ["Sn", "4a", 0, 0, 0], ["O", "8h", 0, 0.0406, 0.216], ["O", "8i", 0.227, 0.25, 0.9917]], "relaxed_in": "r²SCAN+U (U = 3 eV on Cu)", "starting_structure": "a calculated one from the Alexandria database"}, "values": {"magnetic_order": "antiferromagnetic", "kind_of_order_is_decided_in_this_method": true, "net_moment_μB_per_formula_unit": 0.0, "site_moments_μB": {"Cu": [0.71, -0.71], "O1": [0.13, -0.13, 0.0]}, "with_spin_orbit": {"sizes_of_spin_moments_μB": {"Cu": 0.7}}, "without_it_on_the_same_k_points": {"sizes_of_spin_moments_μB": {"Cu": 0.71}}, "list_of_orders": [{"order": "the ground state's order (spins opposed in half of the Cu–Cu pairs at 2.97 Å, half at 5.74 Å and all at 6.26 Å)", "energy_meV_per_magnetic_atom": -1.0}, {"order": "spins opposed in none of the Cu–Cu pairs at 2.97 Å, half at 5.74 Å and all at 6.26 Å", "energy_meV_per_magnetic_atom": -0.7}, {"order": "parallel spins", "energy_meV_per_magnetic_atom": 0}, {"order": "spins opposed in half of the Cu–Cu pairs at 2.97 Å, half at 5.74 Å and none at 6.26 Å", "energy_meV_per_magnetic_atom": 0.1}, {"order": "spins opposed in all of the Cu–Cu pairs at 2.97 Å, half at 5.74 Å and all at 6.26 Å", "energy_meV_per_magnetic_atom": 5.6}]}, "ground_state": {"method": "r²SCAN+U", "program": "dft", "energy_above_hull_meV_per_atom": 21}, "notes_on_the_results": {"notes": ["By their coarse meshes of k-points, the list's energies can be several meV off.", "Spins are opposed in half of the Cu–Cu pairs at 2.97 Å. The spins form (110) layers 2.2 Å apart, two up and two down.", "This is the lowest state found from ten collinear starts. The list's distances and energies, per Cu, are from rougher runs with fewer k-points, on the structure relaxed from parallel spins. With the full k-points, and relaxed only where that promised a gain, this state lies 1.0 meV per Cu below parallel spins. Relaxing this order promised next to no gain, so its structure is the one to which the parallel start relaxed. The list leaves out further states, from +0.2 up.", "The electrons with a U may settle in several states, and this is the lowest that a search found in this cell."]}}